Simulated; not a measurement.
{"step": "Rh(Me-amd)(CO)2* → Rh(CO)2* + Me-amd*", "covered_by": "H*, 16 in the cell, or 10.2 a nm²", "abbreviations": {"Me-amd": "N,N'-dimethylacetamidinate, C4H9N2"}, "face": "Rh(111)", "about": "Part of a network of reactions for the thermal atomic layer deposition of Rh on itself. The slab was cut from the crystal at rev-vdW-DF2's lattice (a = 3.811 Å), and is 6.6 Å thick, with its lowest 50% of atoms held. In rev-vdW-DF2's tests of this slab with Cl, CO and an adatom, a finer k-mesh than the energies' moved an energy of adsorption by up to 0.01 eV (0.6%), a wider cell (where the site was the same) by 0.04 eV (2.1%), and more held layers by 0.06 eV (3.0%), where the percentages are of those energies' mean size. The clean slab has no moment in rev-vdW-DF2, but r²SCAN+rVV10 has a magnetic state that is 3 meV an atom lower, which isn't used.", "method": "Plane-wave PAW DFT in our DFT code. rev-vdW-DF2 made the structures and vibrations, from starts that learned potentials proposed, and r²SCAN+rVV10, optB88-vdW and RPBE are single points on those structures. optB88-vdW is close kin to rev-vdW-DF2, so their agreement shows little. RPBE has no dispersion, so it binds large fragments too weakly, to the slab and to each other. A star marks what is adsorbed. Energies are electronic, with no zero-point energy unless they say so. PET-MAD ran with D3 dispersion. The slab is Rh100, with its lowest 50 atoms held, in a cell of 1.57 nm² by 25 Å, with a dipole correction. Its k-mesh is 2×2 shifted for structures and 3×3 for energies, which are extrapolated from a Gaussian smearing of 0.2 eV. Each energy had a search for lower electronic states. rev-vdW-DF2's also tested for a magnet, and the other methods have spin only where it found one. In a bond or a structure the slab's atoms are marked (s) and the layer's (l), and z is from the slab's highest atom under the layer alone. Atoms count as bonded within 1.22 times the sum of their covalent radii plus 0.1 Å, and hollows of different stacking aren't told apart. Wavenumbers are with the slab held still, so by the reduced mass the stretch of a bond to one of its atoms is too low, by up to about half where that atom is much the lighter. The layer is held still too, so the stretch of a heavy atom's bond to one of its light atoms can be several times too low. The layer's copies are spectators, and whatever the equation names is added to them. Every structure has that same count, which stay whole on the slab but are arranged anew, and its energy is taken against the layer alone, as its own search arranged it, which needn't be the lowest way. What is added can squeeze the spectators into the rest of a small cell, which can cost more than on a wide face at this coverage. Only a metal atom that is added, bare or in a complex, may bond to spectators, and not if one of its ligands is their like. Any other bond to one counts as another species, and so as another step. Whether such a layer would form, or last at a process's temperature, isn't tested here. Each reactant and product is at its lowest found, in a cell of its own with the whole layer. But Rh(Me-amd)(CO)2* was sought by landing the free molecule, so a lower form may lie behind a barrier. A path may pass through such a form, and the values still count from the given one.", "the_layer_alone_in_rev-vdW-DF2": {"copies_by_their_bonds": {"H to 3 Rh": 16}}, "search": "The learned potential PET-MAD began 32 scans, tried tops in 128 further arrangements of the spectators, and refined the lowest. Another search began from a low pose of Rh(Me-amd)(CO)2* that DFT had relaxed. DFT tried only the lowest few paths, and a lower one may exist. Moves between sites, of the spectators too, are taken to be faster than the step.", "known_errors": ["Against 15 barriers of small molecules on Ru, Rh, Ir and NiAl, derived from measurements (three are those of functionals that match molecular beams, one of them RPBE), the mean absolute error was 0.41 eV (46% of the mean size) in rev-vdW-DF2, 0.50 (55%) in r²SCAN+rVV10, 0.35 (39%) in optB88-vdW and 0.16 (18%) in RPBE. On average rev-vdW-DF2 put the 7 from the gas 0.56 eV (77%) too low, the 5 splittings on the surface 0.29 eV (31%) too low and the 3 recombinations 0.28 eV (22%) too high. In rev-vdW-DF2, 29 differences between them of over 0.2 eV (0.87 on average) were 58% off, and 86% had the right sign. So rev-vdW-DF2 missed our pass mark (0.2 eV and 25%, with differences under 50% off and 85% right in sign). RPBE met it. Trends between faces are barely tested. No measured case had a halogen, a precursor or a large ligand, or was on Mo or a silicide.", "In all 26 whole reactions that were checked against tabulated enthalpies (of metal halides, carbonyls and RuO₄), all four methods put the way from the gaseous precursor to the film too far uphill, by a mean 1.6 to 1.9 eV a molecule (47% to 57% of the mean size). Their spread doesn't show this error, and how it's shared among the steps is unknown.", "That check is of clean faces. Among spectators only two values were checked, water's binding among O on Ru and CO's barrier to burning among O on Rh (with 0.44 of a layer, against the measured 0.5), and the mean absolute error was 0.18 eV (20% of the mean size) in rev-vdW-DF2, 0.33 (37%) in r²SCAN+rVV10, 0.18 (21%) in optB88-vdW and 0.27 (30%) in RPBE. These are too few for a pass.", "A lower arrangement may exist. A fragment that is no step's reactant has seldom had such a start.", "Of 161 random states and tops on covered faces, a search twice as long from another seed found one lower by over 0.1 eV for 29 (18%), by 1.12 eV at most, and only a higher one for 25. It found one for 1 of the 2 that had none.", "In 14 random cases with no spin in the narrower cells, VASP's r²SCAN+rVV10 gave the saddles' heights over their two ends within 0.008 eV of this program's on average (1.0% of their mean size), and 0.04 eV at worst."], "outcome": "The top is a saddle that was converged on DFT's forces, with a negative curvature along its mode. DFT relaxations from its two sides gave the structures before and after it. Those could stop at 0.05 eV/Å, so either may be a shelf and no true minimum. It's the highest point of a path of several stages, not all of which DFT followed. The reactants are still whole on both sides of this saddle, so it only changes how they're bound. A further search went on from there towards the products, and its top lies 0.19 eV lower in rev-vdW-DF2.", "top_above_the_reactants_eV": {"covered": {"rev-vdW-DF2": 0.33, "r²SCAN+rVV10": 0.34, "optB88-vdW": 0.33, "RPBE": 0.5, "range": "0.17 eV, 45% of their mean size (0.01 eV without RPBE)"}, "clean": {"r²SCAN+rVV10": 0.3, "optB88-vdW": 0.26, "RPBE": 0.38}}, "top_above_the_free_molecule_eV": {"covered": {"rev-vdW-DF2": -2.93, "r²SCAN+rVV10": -3.61, "optB88-vdW": -2.89, "RPBE": -0.11, "range": "3.50 eV, 147% of their mean size (0.72 eV without RPBE)", "signs": "agree"}, "clean": {"rev-vdW-DF2": -3.29, "r²SCAN+rVV10": -3.93, "optB88-vdW": -3.25, "RPBE": -0.59}}, "rise_of_the_top_from_the_clean_face_eV": {"rev-vdW-DF2": 0.36, "r²SCAN+rVV10": 0.32, "optB88-vdW": 0.36, "RPBE": 0.48, "range": "0.16 eV, 42% of their mean size (0.04 eV without RPBE)", "signs": "agree"}, "entrance": "PET-MAD pressed the molecule through the layer onto the slab and lifted it off in several ways, and DFT relaxed only the highest point of the lowest one or two, with the height of its centre held and springs that keep its bonds from stretching far, which can raise it. A point whose layer then moved by over 0.8 Å is passed over, so the easiest way in may be lower. It lay 2.2 Å from the slab, and at -0.90 eV against the free molecule in rev-vdW-DF2. So no clear barrier over the gas was seen, but the potential may hide one further in.", "rates": {"about": "By transition-state theory, at kT/h over the highest in free energy of the top and the two sides, with no tunnelling, diffusion or count of equivalent paths. Where two fragments meet, a constant is per site, and is to be multiplied by both coverages. The adsorbate's atoms vibrate harmonically on a rigid slab, with imaginary modes and those under 50 cm⁻¹ raised to that, which understates the entropy of what is loosely bound. They leave out the layer's own vibrations and the entropy of its arrangements. The products apart have no energy here, so no rise to them is counted.", "°C": [200, 300, 400], "forward": {"rev-vdW-DF2_zero_point_change_to_the_top_eV": -0.02, "rev-vdW-DF2_prefactor_over_the_top_at_300_°C_per_s": "1.8e+12", "log10_rate_constant_per_s": {"rev-vdW-DF2": [8.9, 9.5, 10.0], "r²SCAN+rVV10": [8.8, 9.4, 9.9], "optB88-vdW": [8.9, 9.5, 9.9], "RPBE": [7.1, 8.0, 8.7], "range": [1.8, 1.5, 1.3], "range_without_RPBE": [0.1, 0.1, 0.1]}}, "from_the_gas": {"about": "Of an ideal gas that is trapped at every collision, and then either leaves or takes this step, on 15 sites a nm². It assumes a free way to where the path begins, which may be a ready hole in the layer, so the real chance may be orders of magnitude lower.", "collisions_per_site_and_s_at_10_Pa": [5200.0, 4700.0, 4300.0], "log10_chance_per_collision_if_the_way_in_is_free": {"rev-vdW-DF2": [0.0, 0.0, 0.0], "r²SCAN+rVV10": [0.0, 0.0, 0.0], "optB88-vdW": [0.0, 0.0, 0.0], "RPBE": [-7.4, -7.6, -7.6], "range": [7.4, 7.6, 7.6], "range_without_RPBE": [0.0, 0.0, 0.0]}}}, "in_rev-vdW-DF2": {"apart": {"Rh(Me-amd)(CO)2*": "Rh to 3 Rh; N to 1 Rh; C to 3 Rh; C to 1 Rh"}, "along_the_path": {"before": {"eV_against_the_top_on_the_structures_mesh": -0.05, "parting_Rh1–N12_Å": 2.03, "bonded": "Rh to 3 Rh; N to 1 Rh (×2); C to 3 Rh; C to 1 Rh"}, "top": {"eV_against_the_top_on_the_structures_mesh": 0.0, "parting_Rh1–N12_Å": 2.07, "bonded": "Rh to 3 Rh; N to 1 Rh (×2); C to 3 Rh; C to 1 Rh"}, "after": {"eV_against_the_top_on_the_structures_mesh": -0.21, "parting_Rh1–N12_Å": 2.29, "bonded": "Rh to 3 Rh; N to 1 Rh (×2); C to 3 Rh; C to 1 Rh"}}, "at_the_top": {"bonds_to_the_slab_Å": {"Rh1–Rh(s)": [2.52, 2.77, 2.79], "N6–Rh(s)": [2.09], "N12–Rh(s)": [2.18], "C17–Rh(s)": [2.03, 2.05, 2.08], "C19–Rh(s)": [1.99]}, "own_bonds_Å": {"C2–N6": 1.47, "N6–C7": 1.35, "C7–C8": 1.5, "Rh1–N12": 2.07, "C7–N12": 1.37, "N12–C13": 1.47, "Rh1–O18": 2.31, "C17–O18": 1.23, "Rh1–C19": 1.96, "C19–O20": 1.19}, "bader_charge_e": -0.4, "bader_charges_e": {"Rh1": 0.51, "C2": 0.32, "N6": -1.02, "C7": 0.89, "C8": 0.02, "N12": -1.0, "C13": 0.31, "C17": 0.62, "O18": -1.09, "C19": 0.82, "O20": -1.09}, "work_function_eV": {"the_layer_alone": 5.46, "with_it": 4.62}, "wavenumbers_cm-1": "52i 52 67 80 91 100 126 140 164 173 208 216 219 234 238 263 270 314 374 377 380 383 405 417 441 460 465 519 579 776 919 988 1008 1066 1074 1099 1113 1124 1304 1340 1354 1387 1391 1409 1414 1420 1429 1437 1442 1503 1768 2907 2912 2946 2973 2975 3003 3015 3016 3053", "to_the_nearest_spectators_Å": ["H3–H(l) 2.39", "H14–H(l) 2.55", "C17–H(l) 2.73"], "structure_Å": "Rh1 0.00 0.00 2.14; C2 -3.05 1.81 2.96; H3 -4.15 1.80 2.92; H4 -2.70 2.78 2.58; H5 -2.72 1.71 4.01; N6 -2.47 0.75 2.13; C7 -2.49 -0.50 2.66; C8 -3.42 -0.90 3.76; H9 -2.94 -0.81 4.75; H10 -4.31 -0.27 3.76; H11 -3.73 -1.94 3.64; N12 -1.55 -1.37 2.16; C13 -1.39 -2.66 2.85; H14 -2.25 -3.31 2.67; H15 -1.26 -2.51 3.94; H16 -0.49 -3.15 2.45; C17 0.19 2.58 1.36; O18 0.23 2.26 2.55; C19 1.55 -1.19 2.13; O20 2.16 -1.67 3.03; Rh(s) -1.21 -1.29 0.01; Rh(s) 1.51 -1.24 0.14; Rh(s) 0.18 1.12 -0.12; Rh(s) -2.54 1.06 0.06; Rh(s) -1.17 3.40 0.06; Rh(s) 1.51 3.42 0.07; H(l) -5.20 2.63 0.93; H(l) -3.84 -4.33 0.95; H(l) 2.89 2.64 0.97"}}, "notes_on_the_results": {"doubts": ["Rh(Me-amd)(CO)2* has a ligand that touches its Rh only by another atom than the usual C, which is 2.59 Å away.", "Rh(Me-amd)(CO)2* on the clean face has a ligand that touches its Rh only by another atom than the usual C, which is 2.60 Å away."]}, "run_times": ["a search for a fragment's layers with the learned potential PET-MAD (137 atoms): 1,607 s on 16 vCPUs (AMD EPYC).", "anneals by molecular dynamics, and relaxations with a learned potential, and not DFT (116 atoms): 69 s on one shared H100.", "relaxations with a learned potential, and not DFT (116 atoms): 1 s on one shared H100.", "rev-vdW-DF2 relaxation of a slab in our DFT code, 4 runs (116 atoms): 57 to 90 s each on 16 vCPUs (AMD EPYC).", "rev-vdW-DF2 single point on a slab in our DFT code, with a search for lower electronic states, 4 runs (116 to 136 atoms): 55 to 1,025 s each on 16 vCPUs (AMD EPYC).", "a search for a fragment's poses with the learned potential PET-MAD (120 atoms): 2,304 s on 16 vCPUs (AMD EPYC).", "a search for a step's saddles with the learned potential PET-MAD, 4 runs (120 to 136 atoms): 2,191 to 3,644 s each on 16 vCPUs (AMD EPYC, Intel Xeon).", "a search for a fragment's poses among spectators with the learned potential PET-MAD (136 atoms): 1,245 s on 16 vCPUs (AMD EPYC).", "rev-vdW-DF2 search for a saddle and its ends in our DFT code, with the learned potential PET-MAD choosing the steps, 3 runs (136 atoms): 1,447 to 16,024 s each on 16 vCPUs (AMD EPYC, Intel Xeon).", "r²SCAN+rVV10 single point on a slab in our DFT code, with a search for lower electronic states, 2 runs (116 to 136 atoms): 367 to 1,523 s each on 16 vCPUs (AMD EPYC, Intel Xeon).", "optB88-vdW single point on a slab in our DFT code, with a search for lower electronic states, 2 runs (116 to 136 atoms): 78 to 564 s each on 16 vCPUs (AMD EPYC, Intel Xeon).", "RPBE single point on a slab in our DFT code, with a search for lower electronic states, 2 runs (116 to 136 atoms): 70 to 178 s each on 16 vCPUs (AMD EPYC, Intel Xeon).", "rev-vdW-DF2 force constants of an adsorbate by finite differences in our DFT code, 4 runs (136 atoms): 1,064 to 3,113 s each on 16 vCPUs (AMD EPYC, Intel Xeon)."]}